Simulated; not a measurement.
{"formula": "CuMg30VO32", "space_group": "Pmmm", "property": "electric field gradients and quadrupole couplings", "method": {"name": "r²SCAN+U (U = 1 eV on V)", "program": "dft", "known_error": "In our tests on 74 crystals, none a known magnet or with a U, 83 quadrupole couplings lay typically 10% from the measured ones, but small ones can be far off, and in four salts with nearly degenerate d orbitals Fe's Mössbauer splittings were mostly 1.6 to 3 times too large."}, "notes": ["The gradients are for atoms at rest. Vzz is the tensor's principal value of largest size. A coupling is the size of eQVzz/h, for the isotope's tabulated quadrupole moment Q (Stone, IAEA, INDC(NDS)-0833, 2021). A site's number counts its element's sites in the structure's order.", "The gradients are those of the magnetic state, whose order, uneven filling of the orbitals or slight distortion can give a site a gradient or an asymmetry that the structure's symmetry forbids. Where it makes a site's atoms differ, the largest is given. An NQR line leaves out the hyperfine field of that order, which would split it.", "The remaining notes are on the crystal's structure and ground state.", "r²SCAN binds monovalent Cu in oxides too weakly against divalent Cu and the metal, by about 0.1 eV for each Cu atom in our test against measurement. So it makes Cu₂O unstable against CuO and Cu, though the real one is stable.", "In our tests on oxides, the gap in r²SCAN with a U missed measured ones by 0.5 eV on average, and was about as often too wide as too narrow.", "r²SCAN+U can choose the wrong magnetic order, or give one to a crystal that really has none.", "With a U, an order of the d orbitals can distort a crystal far more than it really does."], "caution": "Some of these results are doubtful; see the notes after them.", "values": {"sites": {"Cu": {"Vzz_1e21_V_per_m2": 4.94, "asymmetry": 0.3, "Vzz_axis": "along c (towards a neighbouring O)", "isotope": "63Cu", "quadrupole_coupling_size_MHz": 26.3, "highest_NQR_line_MHz": 13.3}, "Mg1": {"Vzz_1e21_V_per_m2": -1.64, "asymmetry": 0.33, "isotope": "25Mg", "quadrupole_coupling_size_MHz": 7.89, "highest_NQR_line_MHz": 2.32}, "Mg2": {"Vzz_1e21_V_per_m2": 1.21, "asymmetry": 0.37, "isotope": "25Mg", "quadrupole_coupling_size_MHz": 5.8, "highest_NQR_line_MHz": 1.7}, "Mg3": {"Vzz_1e21_V_per_m2": -1.5, "asymmetry": 0.21, "isotope": "25Mg", "quadrupole_coupling_size_MHz": 7.21, "highest_NQR_line_MHz": 2.14}, "Mg4": {"Vzz_1e21_V_per_m2": 0.4, "asymmetry": 0.33, "isotope": "25Mg", "quadrupole_coupling_size_MHz": 1.91, "highest_NQR_line_MHz": 0.563}, "Mg5": {"Vzz_1e21_V_per_m2": 0.46, "asymmetry": 0.95, "isotope": "25Mg", "quadrupole_coupling_size_MHz": 2.22, "highest_NQR_line_MHz": 0.592}, "Mg6": {"Vzz_1e21_V_per_m2": 0.24, "asymmetry": 0.51, "isotope": "25Mg", "quadrupole_coupling_size_MHz": 1.14, "highest_NQR_line_MHz": 0.327}, "Mg7": {"Vzz_1e21_V_per_m2": 0.26, "asymmetry": 0.35, "isotope": "25Mg", "quadrupole_coupling_size_MHz": 1.26, "highest_NQR_line_MHz": 0.37}, "Mg8": {"Vzz_1e21_V_per_m2": -0.05, "asymmetry": 0.12, "isotope": "25Mg", "quadrupole_coupling_size_MHz": 0.239, "highest_NQR_line_MHz": 0.072}, "Mg9": {"Vzz_1e21_V_per_m2": 0.28, "asymmetry": 0.6, "isotope": "25Mg", "quadrupole_coupling_size_MHz": 1.36, "highest_NQR_line_MHz": 0.385}, "Mg10": {"Vzz_1e21_V_per_m2": 0.149, "asymmetry": 0.76, "isotope": "25Mg", "quadrupole_coupling_size_MHz": 0.718, "highest_NQR_line_MHz": 0.197}, "Mg11": {"Vzz_1e21_V_per_m2": -0.25, "asymmetry": 0.58, "isotope": "25Mg", "quadrupole_coupling_size_MHz": 1.2, "highest_NQR_line_MHz": 0.341}, "Mg12": {"Vzz_1e21_V_per_m2": 0.134, "asymmetry": 0.76, "isotope": "25Mg", "quadrupole_coupling_size_MHz": 0.646, "highest_NQR_line_MHz": 0.178}, "V": {"Vzz_1e21_V_per_m2": 7.47, "asymmetry": 0.82, "isotope": "51V", "quadrupole_coupling_size_MHz": 9.39, "highest_NQR_line_MHz": 1.87}, "O1": {"Vzz_1e21_V_per_m2": 0.81, "asymmetry": 0.24, "isotope": "17O", "quadrupole_coupling_size_MHz": 0.498, "highest_NQR_line_MHz": 0.148}, "O2": {"Vzz_1e21_V_per_m2": 1.97, "asymmetry": 0.56, "isotope": "17O", "quadrupole_coupling_size_MHz": 1.22, "highest_NQR_line_MHz": 0.348}, "O3": {"Vzz_1e21_V_per_m2": 0.35, "asymmetry": 0.8, "isotope": "17O", "quadrupole_coupling_size_MHz": 0.215, "highest_NQR_line_MHz": 0.059}, "O4": {"Vzz_1e21_V_per_m2": 0.067, "asymmetry": 0.42, "isotope": "17O", "quadrupole_coupling_size_MHz": 0.041, "highest_NQR_line_MHz": 0.012}, "O5": {"Vzz_1e21_V_per_m2": 0.78, "asymmetry": 0.27, "isotope": "17O", "quadrupole_coupling_size_MHz": 0.484, "highest_NQR_line_MHz": 0.143}, "O6": {"Vzz_1e21_V_per_m2": 2.0, "asymmetry": 0.13, "isotope": "17O", "quadrupole_coupling_size_MHz": 1.24, "highest_NQR_line_MHz": 0.37}, "O7": {"Vzz_1e21_V_per_m2": 0.34, "asymmetry": 0.41, "isotope": "17O", "quadrupole_coupling_size_MHz": 0.212, "highest_NQR_line_MHz": 0.062}, "O8": {"Vzz_1e21_V_per_m2": -0.19, "asymmetry": 0.25, "isotope": "17O", "quadrupole_coupling_size_MHz": 0.117, "highest_NQR_line_MHz": 0.035}, "O9": {"Vzz_1e21_V_per_m2": -2.14, "asymmetry": 0.6, "isotope": "17O", "quadrupole_coupling_size_MHz": 1.33, "highest_NQR_line_MHz": 0.375}, "O10": {"Vzz_1e21_V_per_m2": 0.175, "asymmetry": 0.56, "isotope": "17O", "quadrupole_coupling_size_MHz": 0.109, "highest_NQR_line_MHz": 0.031}, "O11": {"Vzz_1e21_V_per_m2": 0.056, "asymmetry": 0.05, "isotope": "17O", "quadrupole_coupling_size_MHz": 0.035, "highest_NQR_line_MHz": 0.01}, "O12": {"Vzz_1e21_V_per_m2": -0.111, "asymmetry": 0.54, "isotope": "17O", "quadrupole_coupling_size_MHz": 0.069, "highest_NQR_line_MHz": 0.02}, "O13": {"Vzz_1e21_V_per_m2": 0.2, "asymmetry": 0.35, "isotope": "17O", "quadrupole_coupling_size_MHz": 0.124, "highest_NQR_line_MHz": 0.036}}}, "structure": {"cell": {"a": 8.412, "b": 8.428, "c": 8.436}, "sites": [["Cu", "1a", 0, 0, 0], ["Mg", "1b", 0.5, 0, 0], ["Mg", "1d", 0.5, 0, 0.5], ["Mg", "1e", 0, 0.5, 0], ["Mg", "1f", 0.5, 0.5, 0], ["Mg", "1g", 0, 0.5, 0.5], ["Mg", "1h", 0.5, 0.5, 0.5], ["Mg", "4u", 0, 0.2502, 0.2461], ["Mg", "4v", 0.5, 0.25, 0.249], ["Mg", "4w", 0.2501, 0, 0.2447], ["Mg", "4x", 0.2498, 0.5, 0.2488], ["Mg", "4y", 0.2481, 0.2484, 0], ["Mg", "4z", 0.2503, 0.2518, 0.5], ["V", "1c", 0, 0, 0.5], ["O", "2i", 0.261, 0, 0], ["O", "2j", 0.2444, 0, 0.5], ["O", "2k", 0.2515, 0.5, 0], ["O", "2l", 0.2502, 0.5, 0.5], ["O", "2m", 0, 0.2608, 0], ["O", "2n", 0, 0.2501, 0.5], ["O", "2o", 0.5, 0.2512, 0], ["O", "2p", 0.5, 0.2489, 0.5], ["O", "2q", 0, 0, 0.2676], ["O", "2r", 0, 0.5, 0.2524], ["O", "2s", 0.5, 0, 0.2536], ["O", "2t", 0.5, 0.5, 0.2512], ["O", "8A", 0.2494, 0.249, 0.2505]], "relaxed_in": "r²SCAN+U (U = 1 eV on V)", "starting_structure": "a calculated one from the Materials Project"}, "ground_state": {"method": "r²SCAN+U", "program": "dft", "energy_above_hull_meV_per_atom": 30, "magnetic_order": "ferromagnetic", "kind_of_order_is_decided_in_this_method": false}, "notes_on_the_results": {"notes": ["By Löwdin's projections, Cu's d orbitals hold 9.91 electrons, and dxy + dx²−y² − (dxz + dyz)/2 − dz² is +0.04, with z along the axis of Vzz. These counts move charge from anions to cations, so they compare only between sites with like neighbours, and to about 0.03 electron. A positive imbalance makes Vzz more positive, but uneven p orbitals, which aren't counted, often outweigh it.", "Where the asymmetry is near 1, Vzz's sign and axis say little.", "The remaining notes are on the crystal's structure and ground state.", "The crystal's structure is within 0.1 Å of space group P4/mmm.", "The crystal's relaxation began in space group P4/mmm with 64 atoms in the primitive cell, and didn't keep that symmetry.", "The magnetic order is undecided, since the lowest states are too close to rank with confidence. The spins lie 8.4 Å or more apart and hardly couple, so they would be paramagnetic at all but the lowest temperatures.", "The electrons with a U may settle in several states, and this is the lowest that a search found in this cell."]}, "run_times": {"this_property": ["r²SCAN+U single point with electric field gradients (64 atoms, 96 k-points, spin-polarised): 2.9 min on 16 vCPUs (Intel Xeon).", "r²SCAN+U single point (64 atoms, 96 k-points, spin-polarised): 4.8 min on 16 vCPUs (Intel Xeon).", "Together these used 2.0 vCPU-hours."]}}